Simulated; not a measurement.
{"formula": "Ca2SnSe3", "space_group": "P-3m1", "property": "lattice thermal conductivity", "of": {"temperature_K": 300}, "method": {"name": "the phonons' Boltzmann equation with three-phonon, four-phonon and isotope scattering, and wave-like tunnelling between branches, on forces from r²SCAN+rVV10", "program": "The DFT code, phono3py 4.13 and FourPhonon 1.3, with our own scripts for the force constants", "known_error": "In our test of r²SCAN near 300 K on 44 crystals that are bonded in three dimensions, it lay typically 13% above single crystals' measured values and 50% above polycrystals', and one in ten was off by a factor of 2."}, "notes": ["The crystal is taken as perfectly ordered, and any mixing of its elements on one kind of site, as in a solid solution, would usually lower the conductivity, and greatly if their masses differ widely.", "The conductivity is a mean over directions, for the perfect lattice as it is at 0 K, whether or not that survives to this temperature.", "The force constants were fitted to the forces in 124 randomly displaced supercells, with Born charges found by perturbation theory with r²SCAN.", "The strongest bonds set the cubic forces' share, which says little of a loosely held atom.", "The carriers' medians are weighted by the heat that each mode carries, and that of the free path needn't be the product of the other two. These medians follow whichever modes still carry the heat, so more scattering can raise them.", "Branches are counted from the lowest at each wavevector.", "The phonons' mesh has 2,023 wavevectors, and a listed mode's share of the heat is that of all its equivalent wavevectors together. The modes nearest Γ also stand for the longer waves that the mesh misses, so their shares, and those of the lowest frequencies, depend on the mesh. The four-phonon rates are sampled at random, so the lifetime and share of a mode that is scattered mostly that way can be far off.", "Tunnelling between branches is in the conductivity, and is left out of the shares of the heat and of the medians.", "An element's sites are numbered in the order in which the structure lists them.", "Wavevectors q are in the reciprocal axes of the conventional cell.", "The values leave out spin–orbit coupling.", "The remaining notes are on the crystal's structure and ground state.", "The gap in r²SCAN+rVV10 is typically 20 to 30% too narrow, by our tests."], "structure": {"cell": {"a": 4.199, "c": 10.391}, "sites": [["Ca", "2d", "1/3", "2/3", 0.3366], ["Sn", "1a", 0, 0, 0], ["Se", "1b", 0, 0, 0.5], ["Se", "2d", "1/3", "2/3", 0.8265]], "relaxed_in": "r²SCAN+rVV10", "starting_structure": "a calculated one from the Open Quantum Materials Database"}, "values": {"conductivity_W_per_m_K": 1.9, "conductivity_by_axis_W_per_m_K": {"a": 1.9, "b": 1.9, "c": 1.8}, "isotopically_pure_conductivity_W_per_m_K": 1.9, "conductivity_in_100_nm_grains_W_per_m_K": 1.5, "conductivity_by_axis_within_one_100_nm_grain_W_per_m_K": {"a": 1.6, "b": 1.6, "c": 1.4}, "frequency_below_which_heat_is_carried_in_100_nm_grains_cm-1": {"50%": 72, "90%": 170}, "percent_of_heat_by_the_lowest_three_branches_in_100_nm_grains": 51, "lattice_thermal_diffusivity_mm2_per_s": 1.2, "isochoric_heat_capacity_MJ_per_m3_K": 1.51, "heat_carriers": {"median_free_path_nm": 8.5, "median_speed_km_per_s": 2.0, "median_lifetime_ps": 4.5, "percent_of_heat_capacity_that_carries_half_the_heat": 2.0}, "frequency_below_which_heat_is_carried_cm-1": {"50%": 54, "90%": 140}, "percent_of_heat_by_frequency_cm-1": {"0 to 20": 16, "20 to 40": 25, "40 to 60": 13, "60 to 80": 11, "80 to 100": 12, "100 to 120": 9, "120 to 140": 5, "140 to 160": 1, "160 to 180": 2, "180 to 200": 2, "over 200": 4}, "percent_of_heat_by_branch": {"1": 21, "2": 21, "3": 18, "4": 5, "5": 5, "6": 6, "7 to 18": 24}, "modes_that_carry_the_most_heat": [{"branch": 2, "at": "q = (1/17, 0, 1/7)", "equivalent_wavevectors": 6, "frequency_cm-1": 16, "speed_km_per_s": 2.3, "lifetime_ps": 82, "percent_of_heat": 3.2}, {"branch": 1, "at": "q = (1/17, 0, 1/7)", "equivalent_wavevectors": 6, "frequency_cm-1": 16, "speed_km_per_s": 2.2, "lifetime_ps": 80, "percent_of_heat": 2.8}, {"branch": 2, "at": "q = (1/17, 0, 0)", "equivalent_wavevectors": 6, "frequency_cm-1": 16, "speed_km_per_s": 3.3, "lifetime_ps": 27, "percent_of_heat": 2.6}, {"branch": 3, "at": "q = (1/17, 0, 0)", "equivalent_wavevectors": 6, "frequency_cm-1": 24, "speed_km_per_s": 4.7, "lifetime_ps": 11, "percent_of_heat": 2.2}, {"branch": 3, "at": "q = (0, 0, 1/7)", "equivalent_wavevectors": 2, "frequency_cm-1": 20, "speed_km_per_s": 4.3, "lifetime_ps": 42, "percent_of_heat": 2.1}, {"branch": 1, "at": "q = (0, 1/17, 1/7)", "equivalent_wavevectors": 6, "frequency_cm-1": 17, "speed_km_per_s": 2.9, "lifetime_ps": 35, "percent_of_heat": 2.1}, {"branch": 1, "at": "q = (1/17, 0, 0)", "equivalent_wavevectors": 6, "frequency_cm-1": 14, "speed_km_per_s": 2.9, "lifetime_ps": 28, "percent_of_heat": 2.1}, {"branch": 3, "at": "q = (0, 1/17, 1/7)", "equivalent_wavevectors": 6, "frequency_cm-1": 31, "speed_km_per_s": 4.3, "lifetime_ps": 14, "percent_of_heat": 1.9}], "heat_capacity_weighted_anharmonic_linewidth_percent_of_frequency": 4.0, "cubic_forces_at_classical_thermal_displacements_percent_of_harmonic": 20, "four_phonon_percent_of_heat_carrying_phonons_scattering": 16, "tunnelling_percent_of_conductivity": 13}, "ground_state": {"method": "r²SCAN+rVV10", "program": "dft", "energy_above_hull_meV_per_atom": 48, "magnetic_order": "none"}, "notes_on_the_results": {"notes": ["The conductivity would be 19% higher without four-phonon scattering, and unchanged in the relaxation-time approximation.", "Our own correction for the longest sound waves, which phono3py's mesh samples poorly, gives 8% of the conductivity.", "The grains' walls are taken to scatter every phonon. The conductivity in grains includes 0.25 W/(m K) of tunnelling, which was calculated again with the walls' scattering added to the modes' widths. The values by axis within one grain include tunnelling.", "Tunnelling isn't calculated again for the mean values without four-phonon scattering and with one isotope of each element, but is held at 0.25 W/(m K).", "By the fitted force constants, the lowest optical mode at Γ is 54 cm⁻¹, moving the atoms mostly perpendicular to c, with 71% of its kinetic energy on Sn and 20% on Se (13% on Se1); and the lowest mode of the waves that double the cell, at A, is 37 cm⁻¹, moving the atoms mostly perpendicular to c, with 80% of its kinetic energy on Sn and 17% on Se (17% on Se2). Under 40 cm⁻¹ the fit can be off by tens of cm⁻¹, and can hide a weak instability. A mode can be low because its atoms are heavy, so these shares needn't show which atom is held most loosely.", "A separate calculation of its harmonic spectrum, by frozen waves, found no imaginary mode at its own wavevectors."]}, "run_times": {"this_property": ["Drawing of randomly displaced supercells: 1 s on 4 vCPUs (Intel Xeon).", "r²SCAN+rVV10 single point, 72 runs: from 7 s (30 atoms, 12 k-points) to 34 s (30 atoms, 36 k-points) on 16 vCPUs, summing to 14 min.", "r²SCAN+rVV10 single point, 56 runs: from 18 s (18 atoms, 16 k-points) to 43 s (24 atoms, 12 k-points) on 4 vCPUs (Intel Xeon), summing to 25 min.", "r²SCAN DFPT permittivity and Born charges with their ground state (6 atoms, 144 k-points, further k-points of its own for the field's response): 30 s on 16 vCPUs (Intel Xeon).", "phono3py and FourPhonon, phonon Boltzmann transport with three-phonon scattering and randomly sampled four-phonon processes, after a fit of force constants to given forces (6 atoms, 2,023 three-phonon q-points): 2.1 min on 16 vCPUs (Intel Xeon).", "Together these used 6.2 vCPU-hours."]}}